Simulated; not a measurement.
{"formula": "AgMgRhCl6", "space_group": "P-31c", "property": "orbital make-up of the electronic states", "method": {"name": "r²SCAN, with Löwdin's projections of the states", "program": "our DFT code", "known_error": "In our tests on 61 crystals, our DFT code and VASP agreed within 0.05 eV on a centre and 1 point on a share nine times in ten, but another choice of orbitals often changes a share by 10 to 60% of itself, and typically moves a centre by 0.1 eV, or by 0.3 for an early metal's d and 0.7 for a metal's p."}, "notes": ["Our DFT code projects the states on free atoms' orbitals, made orthogonal by Löwdin's method, and our own script averages over energy, so counts and shares are approximate.", "A shell's centre is the mean energy of the middle 80% of its filled states, over all its element's atoms, and its marks are the means around their 10% and 90% points. Its count includes its share of the bonds, so a formally empty shell has one too.", "Energies are from the valence-band top, and states are counted down to −12 eV, or −17 for Cl 3p. A shell may have gaps between its marks, so its centre is a mean and needn't be a level. Weight in a distant band can pull a mark far out, and the centre too.", "The shares of the highest filled and the lowest empty state are means over any states that are degenerate with them. Those within 0.3 eV can differ, since a flatter band nearby can outweigh that state.", "The rest of the states lies in shells that aren't named, such as most elements' outer s, or in no orbital, as between the atoms. Most metals' empty p shells aren't projected on, so their neighbours' counts and shares take in part of that weight.", "The remaining notes are on the crystal's structure and ground state.", "r²SCAN puts Cu's and Ag's filled d levels too high, so such a compound's gap is typically 1 to 2 eV too narrow, and can close."], "values": {"filled_shells": {"Ag 4d": {"electrons_per_atom": 9.9, "centre_eV": -1.88, "lower_mark_eV": -3.4, "upper_mark_eV": -0.7}, "Rh 4d": {"electrons_per_atom": 7.6, "centre_eV": -2.16, "lower_mark_eV": -4.8, "upper_mark_eV": -0.2}, "Cl 3p": {"electrons_per_atom": 5.5, "centre_eV": -2.93, "lower_mark_eV": -4.8, "upper_mark_eV": -0.9}}, "shares_within_0.3_eV_of_the_valence_band_top_percent": {"Rh 4d": 41, "Cl 3p": 41, "Ag 4d": 16, "the rest": 1}, "shares_within_0.3_eV_of_the_conduction_band_bottom_percent": {"Rh 4d": 51, "Cl 3p": 40, "Ag 4d": 1, "the rest": 9}, "shares_of_the_highest_filled_state_percent": {"Cl 3p": 43, "Rh 4d": 31, "Ag 4d": 25, "the rest": 1}, "shares_of_the_lowest_empty_state_percent": {"Rh 4d": 52, "Cl 3p": 35, "the rest": 13}}, "structure": {"cell": {"a": 6.225, "c": 11.867}, "sites": [["Ag", "2b", 0, 0, 0], ["Mg", "2c", "1/3", "2/3", 0.25], ["Rh", "2d", "2/3", "1/3", 0.25], ["Cl", "12i", 0.0168, 0.3652, 0.6352]], "relaxed_in": "r²SCAN", "starting_structure": "a calculated one from the Alexandria database"}, "ground_state": {"method": "r²SCAN", "program": "our DFT code", "energy_above_hull_meV_per_atom": 10, "magnetic_order": "none"}, "run_times": {"this_property": ["Our DFT code, r²SCAN single point with density of states (18 atoms, 75 k-points, 605-point k-mesh for the density of states): 26 s on 16 vCPUs (Intel Xeon)."]}}